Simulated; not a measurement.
{"formula": "ScRuIn", "space_group": "Cmcm", "property": "relaxed structure and formation energy", "method": {"name": "r²SCAN", "program": "dft", "known_error": "On alloys and other crystals with few anions or none in our tests, it missed measured formation enthalpies by 0.05 eV per atom and volumes by 1.5% on average. Its competing phases and elements may have used any of our builds. Put on one zero, their energies agreed within 0.13 meV per atom in nine of ten, but about one magnetic run in fifty ended in another state."}, "notes": ["A learned potential took the relaxation's first steps, and DFT finished it. No distortion of lower symmetry was looked for, except any that an order of spins or orbitals brings, so the crystal may be unstable against one.", "The hull is built from a list of measured and predicted phases of these elements, in the same method. Most of those were relaxed by a learned potential and then loosely by DFT, which in a few left the potential's cell as it was.", "In our tests the cohesive energies of 22 transition metals missed by 0.4 eV per atom on average, and a compound carries its elements' errors in proportion.", "The states at the Fermi level are averaged over about 0.1 eV.", "The formation energy is relative to hcp Sc (ferromagnetic in r²SCAN, unlike the real metal; the moments lower that metal by about 40 meV per Sc atom), hcp Ru and tetragonal In."], "structure": {"cell": {"a": 4.553, "b": 10.705, "c": 4.575}, "sites": [["Sc", "4c", 0, 0.1131, 0.25], ["Ru", "4c", 0, 0.7546, 0.25], ["In", "4c", 0, 0.3995, 0.25]], "relaxed_in": "r²SCAN", "before_relaxation": {"source": "a calculated one from the Open Quantum Materials Database", "space_group": "Cmcm", "cell": {"a": 4.556, "b": 10.897, "c": 4.572}, "sites": [["Sc", "4c", 0, 0.1136, 0.25], ["Ru", "4c", 0, 0.7547, 0.25], ["In", "4c", 0, 0.3994, 0.25]]}}, "values": {"formation_energy_eV_per_atom": -0.491, "energy_above_hull_meV_per_atom": 20, "cohesive_energy_eV_per_atom": 4.73, "band_gap_eV": 0.0, "states_at_fermi_level_per_eV_per_atom": 0.2, "unenhanced_sommerfeld_coefficient_mJ_per_K2_per_mol_of_atoms": 0.46, "density_g_per_cm3": 7.77, "volume_Å3_per_atom": 18.58, "magnetic_order": "none", "dimensions_of_bonding": 3, "is_polar": false, "nearest_neighbours_Å": {"Sc–Ru": 2.69, "Ru–In": 2.75}, "neighbours": {"Sc": "4 Ru (2 at 2.69 and 2 at 2.73 Å), 7 In (1 at 3.07 and 6 at 3.23 Å) and 2 Sc at 3.33 Å", "Ru": "4 Sc (2 at 2.69 and 2 at 2.73 Å) and 4 In (2 at 2.75 and 2 at 2.82 Å)", "In": "4 Ru (2 at 2.75 and 2 at 2.82 Å), 7 Sc (1 at 3.07 and 6 at 3.23 Å) and 2 In at 3.14 Å"}, "shortest_distances_of_other_pairs_Å": {"Ru–Ru": 3.23}, "lowest_mixture_of_other_formulas": [{"formula": "Sc3Ru2In", "space_group": "P4/mmm", "share_of_atoms": 0.615, "formation_energy_eV_per_atom": -0.643, "structure_is_from": "OQMD"}, {"formula": "RuIn3", "space_group": "P4_2/mnm", "share_of_atoms": 0.308, "formation_energy_eV_per_atom": -0.243, "structure_is_from": "the Materials Project"}, {"formula": "ScRu2", "space_group": "P6_3/mmc", "share_of_atoms": 0.077, "formation_energy_eV_per_atom": -0.404, "structure_is_from": "the Materials Project"}], "energy_above_that_mixture_meV_per_atom": 11}, "notes_on_the_results": {"notes": ["The crystal lies 20 meV per atom above another structure of this formula, one from Alexandria in space group I4mm. That structure has a formation energy of −0.511 eV per atom and 18.1 Å³ per atom, and is listed with 3 atoms in its primitive cell. On its own mesh of k-points, that structure's gap is 0.3 eV in r²SCAN (a full calculation, which looks between those k-points, may find it up to 1 eV narrower, or closed).", "No lower state came from starting with parallel spins.", "It has no gap, as the valence and conduction bands overlap, by at least 0.48 eV."]}, "run_times": {"relaxation_and_ground_state": ["The learned potential PET-MAD, first guess at the structure, which DFT may not use (6 atoms): 10 s on 4 vCPUs (AMD EPYC).", "r²SCAN single point, 5 runs (6 atoms): from 8 s (96 k-points, spin-polarised) to 15 s (864 k-points) on 4 vCPUs (AMD EPYC), summing to 55 s.", "r²SCAN relaxation (6 atoms, 320 k-points, 6 steps): 14 s on 4 vCPUs (AMD EPYC).", "r²SCAN single point with band energies, 2 runs (6 atoms, 420 k-points): 9 s (bands at 342 k-points) and 15 s (bands at 1,045 k-points) on 16 vCPUs (AMD EPYC).", "r²SCAN single point with band energies, 2 runs (6 atoms, 420 k-points): 6 s (bands at 22 k-points) and 10 s (bands at 41 k-points) on 4 vCPUs (Intel Xeon).", "Together these used 13 vCPU-minutes."]}}